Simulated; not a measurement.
{"formula": "Cs3LiI4", "space_group": "Cmcm", "property": "relaxed structure and formation energy", "method": {"name": "r²SCAN+rVV10", "program": "our DFT code"}, "notes": ["A learned potential took the relaxation's first steps, and DFT finished it. No distortion of lower symmetry was looked for, except any that an order of spins or orbitals brings, so the crystal may be unstable against one.", "The values with spin–orbit coupling rest on a further run, with no atom moved. All the others leave it out. In our tests on six compounds, our DFT code and VASP differed by 0.01 eV per atom on average in the coupling's effect on the formation energy.", "The hull is built from a list of measured and predicted phases of these elements, in the same method. Most of those were relaxed by a learned potential and then loosely by DFT, which in a few left the potential's cell as it was.", "A label such as Cs1 counts that element's sites, in the structure's order.", "The formation energy is relative to bcc Cs, bcc Li and solid I₂.", "The gap of a halide in r²SCAN+rVV10 is typically 25 to 35% too narrow, by our tests.", "With spin–orbit coupling a gap in r²SCAN+rVV10 is usually too narrow, so it needn't be nearer the real one than the gap without."], "values": {"formation_energy_eV_per_atom": -1.654, "energy_above_hull_meV_per_atom": 39, "cohesive_energy_eV_per_atom": 2.88, "band_gap_eV": 4.37, "gap_is_direct": true, "least_direct_gap_eV": 4.37, "density_g_per_cm3": 3.86, "volume_Å3_per_atom": 49.1, "magnetic_order": "none", "formation_energy_with_spin_orbit_eV_per_atom": -1.641, "band_gap_with_spin_orbit_eV": 4.1, "least_direct_gap_with_spin_orbit_eV": 4.1, "dimensions_of_bonding": 3, "is_polar": false, "nearest_neighbours_Å": {"Li–I": 2.82, "Cs–I": 3.77}, "neighbours": {"Cs1": "6 I (4 at 3.78 and 2 at 3.89 Å) [CsI₆ octahedron, angles 86 to 94°]", "Cs2": "8 I (2 at 3.81, 4 at 3.84 and 2 at 4.68 Å)", "Cs3": "6 I (4 at 3.77 and 2 at 3.83 Å) [CsI₆ trigonal prism; 1 more I at 4.49 Å]", "Li": "4 I (2 at 2.82 and 2 at 2.85 Å) [LiI₄ tetrahedron, angles 105 to 130°]", "I1": "6 Cs (4 at 3.78 and 2 at 3.81 Å)", "I2": "2 Li at 2.85 Å (130° apart) and 5 Cs (2 at 3.89, 1 at 4.49 and 2 at 4.68 Å)", "I3": "1 Li at 2.82 Å and 5 Cs (2 at 3.77, 1 at 3.83 and 2 at 3.84 Å)"}, "lowest_mixture_of_other_formulas": [{"formula": "Cs3Li2I5", "space_group": "C2/m", "share_of_atoms": 0.625, "formation_energy_eV_per_atom": -1.628, "structure_is_from": "the Materials Project"}, {"formula": "CsI", "space_group": "Pm-3m", "share_of_atoms": 0.375, "formation_energy_eV_per_atom": -1.802, "structure_is_from": "the Materials Project"}], "energy_above_that_mixture_meV_per_atom": 39}, "structure": {"cell": {"a": 5.166, "b": 33.644, "c": 9.041}, "sites": [["Cs", "4a", 0, 0, 0], ["Cs", "4c", 0, 0.1303, 0.25], ["Cs", "4c", 0, 0.7723, 0.25], ["Li", "4c", 0, 0.3701, 0.25], ["I", "4c", 0, 0.547, 0.25], ["I", "4c", 0, 0.9058, 0.25], ["I", "8f", 0, 0.3191, 0.0019]], "relaxed_in": "r²SCAN+rVV10", "before_relaxation": {"source": "a calculated one from the Materials Project", "space_group": "P2_1/m", "cell": {"a": 5.201, "b": 9.239, "c": 17.277, "beta": 98.21}, "sites": [["Cs", "2a", 0, 0, 0], ["Cs", "2e", 0.1211, 0.25, 0.2608], ["Cs", "2e", 0.7855, 0.25, 0.5438], ["Li", "2e", 0.3773, 0.25, 0.7404], ["I", "2e", 0.5446, 0.25, 0.0938], ["I", "2e", 0.9122, 0.25, 0.8119], ["I", "4f", 0.3318, 0.0049, 0.6392]]}}, "notes_on_the_results": {"notes": ["The crystal's relaxation began in space group P2_1/m with 16 atoms in the primitive cell, and ended within 0.03 Å of the higher symmetry of space group Cmcm.", "Through its 4 I, Li shares corners with 2 Li (Li–I–Li 130°). That count leaves out Cs.", "No other structure of this formula was found to lie lower.", "No moments survive from a start with parallel spins.", "The band gap is direct, at Γ."], "on_the_method": {"known_error": "On compounds with a large volume per atom in our tests, it missed measured formation enthalpies by 0.06 eV per atom and volumes by 1.7% on average. Its competing phases and elements may have used any of our builds. Put on one zero, their energies agreed within 0.13 meV per atom in nine of ten, but about one magnetic run in fifty ended in another state."}}, "run_times": {"relaxation_and_ground_state": ["The learned potential PET-MAD, first guess at the structure, which DFT may not use (16 atoms): 9 s on 4 vCPUs (AMD EPYC).", "Our DFT code, r²SCAN+rVV10 single point (16 atoms, 16 k-points, spin-polarised): 6 s on 16 vCPUs (AMD EPYC).", "Our DFT code, r²SCAN+rVV10 single point (16 atoms, 12 k-points): 21 s on 4 vCPUs (Intel Xeon).", "Our DFT code, r²SCAN+rVV10 relaxation, 3 runs (16 atoms): from 9 s (16 k-points, 7 steps) to 20 s (56 k-points, 2 steps) on 16 vCPUs, summing to 39 s.", "Our DFT code, r²SCAN+rVV10 single point with band energies, 2 runs (16 atoms, 16 k-points): 4 s (bands at 5 k-points) and 21 s (bands at 44 k-points) on 16 vCPUs.", "Our DFT code, r²SCAN+rVV10+SOC single point with band energies, 2 runs (16 atoms, 12 k-points): 21 s (with a search for the band edges over many further k-points) and 27 s (bands at 12 k-points) on 16 vCPUs (Intel Xeon).", "Together these used 33 vCPU-minutes."]}}